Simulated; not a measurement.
{"formula": "C14Cl10", "space_group": "P-1", "property": "electric field gradients and quadrupole couplings", "method": {"name": "r²SCAN+rVV10", "program": "dft", "known_error": "In our tests on 74 crystals, 83 quadrupole couplings of various elements lay typically 10% from the measured ones, and within 25% four times in five, though small ones can be far off."}, "notes": ["The gradients are for atoms at rest. Vzz is the tensor's principal value of largest size. A coupling is the size of eQVzz/h, for the isotope's tabulated quadrupole moment Q (Stone, IAEA, INDC(NDS)-0833, 2021). A site's number counts its element's sites in the structure's order."], "caution": "Some of these results are doubtful; see the notes after them.", "structure": {"cell": {"a": 7.087, "b": 9.465, "c": 12.391, "alpha": 103.79, "beta": 97.51, "gamma": 87.88}, "sites": [["C", "2i", 0.1739, 0.3961, 0.2616], ["C", "2i", 0.1864, 0.1447, 0.3373], ["C", "2i", 0.2116, 0.2643, 0.1857], ["C", "2i", 0.2088, 0.1311, 0.2241], ["C", "2i", 0.2121, 0.4101, 0.3786], ["C", "2i", 0.224, 0.9954, 0.1448], ["C", "2i", 0.2357, 0.9907, 0.0337], ["C", "2i", 0.2388, 0.2541, 0.0718], ["C", "2i", 0.2441, 0.1207, -0.0032], ["C", "2i", 0.2302, 0.2766, 0.4173], ["C", "2i", 0.2301, 0.5445, 0.4617], ["C", "2i", 0.2766, 0.5465, 0.574], ["C", "2i", 0.2874, 0.2837, 0.5331], ["C", "2i", 0.3149, 0.4157, 0.6096], ["Cl", "2i", 0.0449, 0.5262, 0.2079], ["Cl", "2i", 0.0648, 0.0158, 0.3768], ["Cl", "2i", 0.2553, 0.8273, 0.9399], ["Cl", "2i", 0.2738, 0.1096, 0.8604], ["Cl", "2i", 0.2155, 0.7105, 0.428], ["Cl", "2i", 0.2517, 0.8341, 0.1852], ["Cl", "2i", 0.2902, 0.4043, 0.0258], ["Cl", "2i", 0.2997, 0.7083, 0.6725], ["Cl", "2i", 0.3517, 0.1296, 0.5797], ["Cl", "2i", 0.4093, 0.4243, 0.745]], "relaxed_in": "r²SCAN+rVV10", "starting_structure": "a calculated one from the Materials Cloud three-dimensional crystals database, as copied in the data set Massive Atomic Diversity"}, "values": {"sites": {"C1": {"Vzz_1e21_V_per_m2": 2.52, "asymmetry": 0.87}, "C2": {"Vzz_1e21_V_per_m2": 2.55, "asymmetry": 0.88}, "C3": {"Vzz_1e21_V_per_m2": 1.24, "asymmetry": 0.46}, "C4": {"Vzz_1e21_V_per_m2": 1.36, "asymmetry": 0.46}, "C5": {"Vzz_1e21_V_per_m2": 1.27, "asymmetry": 0.43}, "C6": {"Vzz_1e21_V_per_m2": 2.37, "asymmetry": 0.9}, "C7": {"Vzz_1e21_V_per_m2": 2.51, "asymmetry": 0.88}, "C8": {"Vzz_1e21_V_per_m2": 2.61, "asymmetry": 0.77}, "C9": {"Vzz_1e21_V_per_m2": 2.4, "asymmetry": 0.96}, "C10": {"Vzz_1e21_V_per_m2": 1.32, "asymmetry": 0.47}, "C11": {"Vzz_1e21_V_per_m2": 2.34, "asymmetry": 0.88}, "C12": {"Vzz_1e21_V_per_m2": 2.54, "asymmetry": 0.83}, "C13": {"Vzz_1e21_V_per_m2": 2.56, "asymmetry": 0.8}, "C14": {"Vzz_1e21_V_per_m2": 2.36, "asymmetry": 0.99}, "Cl1": {"Vzz_1e21_V_per_m2": 37.7, "asymmetry": 0.22, "Vzz_axis": "towards a neighbouring C", "isotope": "35Cl", "quadrupole_coupling_size_MHz": 74.4, "highest_NQR_line_MHz": 37.5}, "Cl2": {"Vzz_1e21_V_per_m2": 37.8, "asymmetry": 0.21, "Vzz_axis": "towards a neighbouring C", "isotope": "35Cl", "quadrupole_coupling_size_MHz": 74.7, "highest_NQR_line_MHz": 37.6}, "Cl3": {"Vzz_1e21_V_per_m2": 37.5, "asymmetry": 0.23, "Vzz_axis": "towards a neighbouring C", "isotope": "35Cl", "quadrupole_coupling_size_MHz": 74.1, "highest_NQR_line_MHz": 37.4}, "Cl4": {"Vzz_1e21_V_per_m2": 37.7, "asymmetry": 0.21, "Vzz_axis": "towards a neighbouring C", "isotope": "35Cl", "quadrupole_coupling_size_MHz": 74.5, "highest_NQR_line_MHz": 37.6}, "Cl5": {"Vzz_1e21_V_per_m2": 38.2, "asymmetry": 0.24, "Vzz_axis": "towards a neighbouring C", "isotope": "35Cl", "quadrupole_coupling_size_MHz": 75.4, "highest_NQR_line_MHz": 38.1}, "Cl6": {"Vzz_1e21_V_per_m2": 38.1, "asymmetry": 0.22, "Vzz_axis": "towards a neighbouring C", "isotope": "35Cl", "quadrupole_coupling_size_MHz": 75.4, "highest_NQR_line_MHz": 38.0}, "Cl7": {"Vzz_1e21_V_per_m2": 38.0, "asymmetry": 0.21, "Vzz_axis": "towards a neighbouring C", "isotope": "35Cl", "quadrupole_coupling_size_MHz": 75.2, "highest_NQR_line_MHz": 37.8}, "Cl8": {"Vzz_1e21_V_per_m2": 37.6, "asymmetry": 0.24, "Vzz_axis": "towards a neighbouring C", "isotope": "35Cl", "quadrupole_coupling_size_MHz": 74.3, "highest_NQR_line_MHz": 37.5}, "Cl9": {"Vzz_1e21_V_per_m2": 38.0, "asymmetry": 0.22, "Vzz_axis": "towards a neighbouring C", "isotope": "35Cl", "quadrupole_coupling_size_MHz": 75.0, "highest_NQR_line_MHz": 37.8}, "Cl10": {"Vzz_1e21_V_per_m2": 38.0, "asymmetry": 0.21, "Vzz_axis": "towards a neighbouring C", "isotope": "35Cl", "quadrupole_coupling_size_MHz": 75.0, "highest_NQR_line_MHz": 37.8}}}, "ground_state": {"method": "r²SCAN+rVV10", "program": "dft", "energy_above_hull_meV_per_atom": 159, "magnetic_order": "none"}, "notes_on_the_results": {"notes": ["By Löwdin's projections, Cl5's p orbital along the axis of Vzz holds 1.24 electrons, and the two across it 1.92 each on average; Cl6's p orbital along the axis of Vzz holds 1.24 electrons, and the two across it 1.92 each on average; Cl7's p orbital along the axis of Vzz holds 1.24 electrons, and the two across it 1.92 each on average. These counts move charge from anions to cations, so they compare only between sites with like neighbours, and to about 0.03 electron. In our tests such counts followed large changes of a gradient, but not always those of about 10%.", "Where the asymmetry is near 1, Vzz's sign and axis say little.", "The remaining notes are on the crystal's structure and ground state.", "In our tests on crystals of molecules, so narrow a gap in r²SCAN+rVV10 was typically 25 to 40% narrower than HSE06's, which may itself be too narrow."]}, "run_times": {"this_property": ["r²SCAN+rVV10 single point with electric field gradients (48 atoms, 60 k-points): 30 s on 16 vCPUs (Intel Xeon).", "r²SCAN+rVV10 single point (48 atoms, 60 k-points): 82 s on 16 vCPUs (Intel Xeon).", "Together these used 30 vCPU-minutes."]}}